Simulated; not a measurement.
{"material": "amorphous Si₉₂B₈ oxide", "family": "silicate glasses and oxynitrides", "design": {"base": "Si", "second": "B", "second_percent": 8, "third": null, "third_percent": 0, "fourth": null, "fourth_percent": 0, "nitrogen": 0}, "nominal_atomic_percent": {"B": 2.7, "O": 66.22, "Si": 31.08}, "method": "The learned potential PET-MAD-S 1.6 cooled 6 melts of about 100 atoms (starting temperature 4400 to 4500 K) at 120 K/ps, with its pressure corrected to DFT's, to 45% of their starting temperature, and then to 300 K in a few ps. r²SCAN+rVV10 then relaxed each glass's atoms and volume at 0 K. Springs kept the hot anions from pairing. So fast a quench leaves more disorder than a real glass has, and the composition may really crystallise or unmix. VASP then calculated the cells in r²SCAN+rVV10 at one k-point, without spin. A cell counts as relaxed if no force is over 0.15 eV/Å. A learned potential proposes how the ions follow a strain or a field, and directions in which it slides are pinned. That can leave one cell's modulus a fifth too high. The moduli are Voigt's averages, an upper bound. Neighbours are counted within 1.32 times the cation's usual distance to its three nearest anions, and their means are over the cations. The mean bond length averages each kind of bond's median. The formation energy is from the elements' crystals and molecules, whose runs had their own cutoff and k-meshes, with no correction. The electrons' responses are plain r²SCAN's. The spectrum is of independent electrons on a finer mesh, with the empty bands raised by HSE06's shift. Tauc's line is fitted where α is 30,000 to 200,000 per cm, and no gap is given where it ends well below the cells' lowest transitions. The index is at 633 nm, from ε∞ in a finite field, with that spectrum's dispersion.", "check_against_measurements": {"summary": "Against measurements on dense films and bulk glasses of oxides and oxynitrides, this method's mean error, and its root-mean-square error in a change, were: density 1% low and 5% (45 cases); Young's modulus 18% low and 21% (29 cases); index 1% high and 3% (34 cases); dielectric constant κ 3% low and 37% (76 cases); Tauc gap 13% low and 23% (31 cases, and 1 with no value). Over amorphous materials of all sorts, they were 1% high and 2% for 50 bond lengths, and 1% high and 13% for 53 coordination numbers. No formation energy or thermal conductivity was compared.", "properties": {"density": {"bar": "met", "least_change_taken_as_resolved": "12%"}, "Young's modulus": {"bar": "missed, with an error in a change of 21% (23% among films), against a bar of 11% and 64% for predicting no change", "least_change_taken_as_resolved": "26%"}, "refractive index": {"bar": "missed, with an error in a change of 4.1% among films, against a bar of 3.5% and 19% for predicting no change", "least_change_taken_as_resolved": "7%"}, "dielectric constant κ": {"bar": "missed, with an error in a change of 37% (45% among films), against a bar of 15% and 90% for predicting no change", "least_change_taken_as_resolved": "57%"}, "Tauc gap": {"bar": "missed, with an error in a change of 23%, against a bar of 9% and 39% for predicting no change", "least_change_taken_as_resolved": "26%"}, "mean bond length": {"bar": "missed, with an error in a change of 2.7% among films, against a bar of 2% and 22% for predicting no change", "least_change_taken_as_resolved": "4%"}, "mean coordination number": {"bar": "missed, with an error in a change of 13% (15% among films), against a bar of 10% and 69% for predicting no change", "least_change_taken_as_resolved": "17%"}}}, "density_g_per_cm3": {"mean": 2.164, "standard_error": 0.062, "cells": 5}, "youngs_modulus_gpa": {"mean": 62.853, "standard_error": 4.999, "cells": 5}, "refractive_index": {"mean": 1.45, "standard_error": 0.015, "cells": 3}, "static_dielectric_constant": {"mean": 3.601, "standard_error": 0.14, "cells": 3}, "tauc_gap_ev": {"mean": 8.247, "standard_error": 0.109, "cells": 3}, "mean_coordination": {"mean": 3.917, "standard_error": 0.014, "cells": 5}, "mean_bond_length_angstrom": {"mean": 1.603, "standard_error": 0.003, "cells": 5}, "formation_energy_ev_per_atom": {"mean": -2.947, "standard_error": 0.015, "cells": 5}, "reuss_lower_bound_on_youngs_modulus_gpa": 52.471, "neighbours": {"B": {"O": {"number": 3.0, "median_distance_angstrom": 1.37}}, "O": {"B": {"number": 0.127, "median_distance_angstrom": 1.37}, "Si": {"number": 1.873, "median_distance_angstrom": 1.619}}, "Si": {"O": {"number": 4.0, "median_distance_angstrom": 1.619}}}, "spectrum": {"note": "Near and below the gap it includes the defect states that so fast a quench leaves.", "photon_energy_ev": [7.2, 7.7, 8.2, 8.7, 9.2, 9.7, 10.2, 10.7, 11.2], "epsilon_2": [0.0, 0.005, 0.029, 0.092, 0.252, 0.58, 0.966, 1.135, 1.605]}, "notes_on_the_results": {"remarks": ["Cell 1 gave no relaxation. The relaxation stalled.", "HSE06's highest filled and lowest empty levels at Γ, which may be a defect's, lie 7.11, 7.31, 7.49 eV apart in the cells. It puts the six levels on each side of the gap 1.14 eV further apart, on average, than r²SCAN does.", "Tauc's line is fitted to the cells' mean r²SCAN spectrum of independent electrons, raised by that much, where α is 30,000 to 200,000 cm⁻¹. α first reaches 10,000 cm⁻¹ at 8.35 eV and 100,000 cm⁻¹ at 9.45 eV.", "The cells' own indices are 1.427, 1.477, 1.444, and those cells' mean density is 2.144 g/cm³."]}, "run_times": ["melt and quench on the learned potential PET-MAD-S 1.6 (with VASP's single points, to correct its pressure), 4 runs (98 to 100 atoms): 3,069 to 5,239 s each on 4 vCPUs (AMD EPYC, Intel Xeon).", "r²SCAN+rVV10 relaxation in VASP, 6 runs (98 to 101 atoms): 222 to 827 s each on 16 vCPUs (AMD EPYC, Intel Xeon).", "r²SCAN response to a field in VASP, 3 runs (98 to 101 atoms): 1,508 to 1,737 s each on 16 vCPUs (AMD EPYC).", "r²SCAN response to a field in VASP (again, by damped steps, as the Born charges had missed their sum rule), 2 runs (98 to 100 atoms): 2,055 to 2,941 s each on 16 vCPUs (AMD EPYC).", "r²SCAN+rVV10 force constants in VASP, 3 runs (98 to 101 atoms): 495 to 812 s each on 16 vCPUs (AMD EPYC, Intel Xeon).", "r²SCAN+rVV10 elastic constants in VASP, 5 runs (98 to 101 atoms): 602 to 1,270 s each on 16 vCPUs (AMD EPYC, Intel Xeon).", "HSE06 levels in VASP, 3 runs (98 to 101 atoms): 121 to 151 s each on 16 vCPUs (Intel Xeon).", "r²SCAN optical spectrum in VASP, 3 runs (98 to 101 atoms): 344 to 772 s each on 16 vCPUs (AMD EPYC, Intel Xeon).", "melt and quench on the learned potential PET-MAD-S 1.6, 2 runs (101 atoms): 8,902 to 8,939 s each on 4 vCPUs (AMD EPYC)."]}